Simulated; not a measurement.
{"formula": "ZnCN3H6I3", "space_group": "P1", "property": "effective masses", "method": {"name": "r²SCAN+rVV10 without spin–orbit coupling or phonons, as the bare bands' conductivity masses, averaged over each edge's carriers at 300 K", "program": "The DFT code and BoltzTraP2 26.3.1", "known_error": "In our tests against HSE06 with spin–orbit coupling, r²SCAN's mean masses were 8% off for the electrons of 12 semiconductors and 13% off for the holes of nine, which were mostly too light."}, "notes": ["A carrier's mass is the harmonic mean over directions.", "The distance to the next band is the least at one k-point, among the states within 0.1 eV of the edge.", "Spin–orbit coupling on its heavy atoms can change the masses markedly.", "Coordinates of k are in the reciprocal axes of the conventional cell.", "The remaining notes are on the crystal's structure and ground state.", "The gap in r²SCAN+rVV10 is typically 20 to 30% too narrow, by our tests.", "With spin–orbit coupling a gap in r²SCAN+rVV10 is usually too narrow, so it needn't be nearer the real one than the gap without."], "caution": "Some of these results are doubtful; see the notes after them.", "values": {"electron_mass_mₑ": 0.37, "electron_masses_by_direction_mₑ": {"at 3° from a": 0.23, "at 7° from b": 0.52, "at 7° from the normal to the ab plane": 0.55}, "electron_density_of_states_mass_mₑ": 0.39, "effective_density_of_conduction_states_at_300_K_per_cm3": 6.1e+18, "conduction_bottom_at": "Γ", "distance_to_the_next_conduction_band_eV": 1.54, "hole_mass_mₑ": 1.2, "hole_masses_by_direction_mₑ": {"along a": 0.41, "at 17° from [01−1]": 14, "at 18° from [011]": 45}, "hole_density_of_states_mass_mₑ": 4.1, "effective_density_of_valence_states_at_300_K_per_cm3": 2.1e+20, "valence_top_at": "zone-boundary point k = (0, 0, 0.5)", "distance_to_the_next_valence_band_eV": 0.03}, "structure": {"cell": {"a": 4.183, "b": 7.843, "c": 7.665, "alpha": 81.76, "beta": 93.23, "gamma": 89.77}, "sites": [["Zn", "1a", 0, 0, 0], ["C", "1a", 0.4574, 0.5697, 0.5632], ["N", "1a", 0.3345, 0.5212, 0.7185], ["N", "1a", 0.5244, 0.7341, 0.5116], ["N", "1a", 0.5162, 0.4526, 0.4596], ["H", "1a", 0.4444, 0.8281, 0.5763], ["H", "1a", 0.3097, 0.6036, 0.8069], ["H", "1a", 0.2702, 0.3973, 0.7525], ["H", "1a", 0.6155, 0.7695, 0.3927], ["H", "1a", 0.589, 0.4894, 0.3367], ["H", "1a", 0.4929, 0.3259, 0.5034], ["I", "1a", 0.0223, 0.0804, 0.6635], ["I", "1a", -0.0317, 0.6732, 0.0913], ["I", "1a", 0.5146, 0.1459, 0.1402]], "relaxed_in": "r²SCAN+rVV10", "starting_structure": "a calculated one from the Alexandria database"}, "ground_state": {"method": "r²SCAN+rVV10", "program": "dft", "energy_above_hull_meV_per_atom": 18, "magnetic_order": "none"}, "notes_on_the_results": {"notes": ["With spin–orbit coupling the valence top is at Γ, so the holes' masses may differ from these.", "The remaining notes are on the crystal's structure and ground state.", "The crystal's relaxation moved far from the starting structure."]}, "run_times": {"this_property": ["r²SCAN+rVV10 single point with band energies, 5 runs (14 atoms, 36 k-points): from 9 s (bands at 266 k-points) to 14 s (bands at 114 k-points) on 16 vCPUs (AMD EPYC), summing to 53 s.", "BoltzTraP2, band interpolation and Boltzmann transport (14 atoms, 3 bands, 632 irreducible k-points): 7 s on 4 vCPUs (AMD EPYC).", "Together these used 15 vCPU-minutes."]}}